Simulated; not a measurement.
{"formula": "ZrPdSi", "space_group": "Pnma", "property": "Raman spectrum", "method": {"name": "harmonic modes at Γ, from force constants by perturbation theory in r²SCAN", "program": "The DFT code, with our own scripts for the modes and their symmetries", "known_error": "In our tests on 8 metals, half of 23 measured Raman lines were met within 2.1%, but three were 13 to 15% off."}, "notes": ["Only a few kinds of bond are examined in naming a mode's motion, so it may also stretch others.", "The lines' areas aren't calculated.", "The k-points can move a metal's low modes far: in our tests a denser mesh raised one by half in one metal, and made a large imaginary one real in another."], "caution": "Some of these results are doubtful; see the notes after them.", "structure": {"cell": {"a": 6.637, "b": 3.898, "c": 7.614}, "sites": [["Zr", "4c", 0.026, 0.25, 0.1807], ["Pd", "4c", 0.1427, 0.25, 0.5616], ["Si", "4c", 0.2612, 0.25, 0.8774]], "relaxed_in": "r²SCAN", "starting_structure": "a calculated one from the Materials Project"}, "values": {"lines_allowed_by_symmetry": 18, "strongest_line_cm-1": null, "strongest_line_percent_of_area": null, "strongest_line_efficiency_1e-9_per_cm_per_sr": null, "total_efficiency_1e-9_per_cm_per_sr": null, "lines": [{"frequency_cm-1": 135, "symmetry": "Ag", "kinetic_energy_and_motion": "Pd 77%"}, {"frequency_cm-1": 140, "symmetry": "B1g", "kinetic_energy_and_motion": "Zr 50%, Pd 36%"}, {"frequency_cm-1": 144, "symmetry": "B2g", "kinetic_energy_and_motion": "Pd 85%"}, {"frequency_cm-1": 146, "symmetry": "B1g", "kinetic_energy_and_motion": "Pd 59%, Zr 41%"}, {"frequency_cm-1": 146, "symmetry": "Ag", "kinetic_energy_and_motion": "Pd 56%, Zr 37%"}, {"frequency_cm-1": 147, "symmetry": "B3g", "kinetic_energy_and_motion": "Pd 93%"}, {"frequency_cm-1": 157, "symmetry": "B2g", "kinetic_energy_and_motion": "Pd 96%"}, {"frequency_cm-1": 159, "symmetry": "Ag", "kinetic_energy_and_motion": "Zr 68%, Pd 20%"}, {"frequency_cm-1": 175, "symmetry": "B3g", "kinetic_energy_and_motion": "Zr 99%"}, {"frequency_cm-1": 179, "symmetry": "B2g", "kinetic_energy_and_motion": "Zr 77%"}, {"frequency_cm-1": 180, "symmetry": "Ag", "kinetic_energy_and_motion": "Zr 59%, Pd 40%"}, {"frequency_cm-1": 206, "symmetry": "B2g", "kinetic_energy_and_motion": "Zr 96%"}, {"frequency_cm-1": 325, "symmetry": "B2g", "kinetic_energy_and_motion": "Si 98%; stretches Pd–Si"}, {"frequency_cm-1": 329, "symmetry": "Ag", "kinetic_energy_and_motion": "Si 86%; stretches Pd–Si"}, {"frequency_cm-1": 339, "symmetry": "Ag", "kinetic_energy_and_motion": "Si 84%; stretches Pd–Si"}, {"frequency_cm-1": 344, "symmetry": "B2g", "kinetic_energy_and_motion": "Si 89%; stretches Pd–Si"}, {"frequency_cm-1": 346, "symmetry": "B3g", "kinetic_energy_and_motion": "Si 94%; stretches Pd–Si"}, {"frequency_cm-1": 360, "symmetry": "B1g", "kinetic_energy_and_motion": "Si 85%; stretches Pd–Si"}], "optical_modes_by_where_symmetry_allows_them": {"Raman": "6Ag + 3B1g + 6B2g + 3B3g", "infrared": "5B1u + 2B2u + 5B3u", "neither Raman nor infrared": "3Au"}}, "ground_state": {"method": "r²SCAN", "program": "dft", "energy_above_hull_meV_per_atom": 0, "magnetic_order": "none"}, "notes_on_the_results": {"notes": ["In r²SCAN the crystal has no gap, so any laser would be in resonance.", "A separate calculation of its harmonic spectrum, by frozen waves, found no imaginary mode at its own wavevectors."]}, "run_times": {"this_property": ["r²SCAN DFPT Γ-point phonons with their ground state (12 atoms, 450 k-points): 18 min on 16 vCPUs (Intel Xeon)."]}}